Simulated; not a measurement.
{"formula": "Fe2CrAl", "space_group": "P4/mmm", "property": "plasma frequency and Fermi velocity", "method": {"name": "r²SCAN", "program": "The DFT code and BoltzTraP2 26.3.1", "known_error": "In our tests on 28 metals, its plasma frequencies missed the measured ones by 13% in the median and were mostly too high, most of all in the magnets Fe and FeSn, at 1.7 and 2.6 times the measured."}, "notes": ["BoltzTraP2 interpolated the bands from 205 irreducible k-points. The sums over the Fermi surface are at 300 K, without spin–orbit coupling. The plasma frequency is Drude's, unscreened. All electrons are taken to have one mean free path λ, which isn't calculated. Correlations that make electrons heavier are left out.", "These are the figures of the magnetic order that is given, and can change much with that order.", "The remaining notes are on the crystal's structure and ground state.", "r²SCAN puts the magnetic metals Cr, Fe and Co too low in energy beside many of their compounds, so one that has been made can seem unstable, most of all where that element is among its competing phases.", "r²SCAN can give a metal moments that are too large, or that the real one lacks, and can choose the wrong order."], "caution": "The crystal's structure or ground state is in some doubt; see the notes after the results.", "values": {"plasma_frequency_eV": 3.33, "rms_fermi_velocity_1e5_m_per_s": 2.6, "resistivity_times_mean_free_path_1e-16_ohm_m2": 11.9, "lowest_plasma_frequency_eV": 3.29, "highest_plasma_frequency_eV": 3.41, "resistivity_times_mean_free_path_along_best_axis_1e-16_ohm_m2": 10.6, "resistivity_times_mean_free_path_along_worst_axis_1e-16_ohm_m2": 12.8}, "structure": {"cell": {"a": 2.891, "c": 5.744}, "sites": [["Fe", "2g", 0, 0, 0.234], ["Cr", "1c", 0.5, 0.5, 0], ["Al", "1d", 0.5, 0.5, 0.5]], "relaxed_in": "r²SCAN", "starting_structure": "a calculated one from the Materials Project"}, "ground_state": {"method": "r²SCAN", "program": "dft", "energy_above_hull_meV_per_atom": 221, "magnetic_order": "antiferromagnetic", "kind_of_order_is_decided_in_this_method": false}, "notes_on_the_results": {"notes": ["The plasma frequency is 3.29 eV in the ab plane and 3.41 along c, with a root mean square of 3.33. On their own k-mesh, these sums have 0.75 states per eV and atom at the Fermi level.", "The resistivity times λ is 12.8 × 10⁻¹⁶ Ω m² in the ab plane and 10.6 along c, with a harmonic mean of 11.9.", "The remaining notes are on the crystal's structure and ground state.", "Another structure of this formula, one from the Materials Project in space group Fm-3m, lies 43 meV per atom below the crystal.", "The magnetic order is undecided, since the lowest states are too close to rank with confidence."]}, "run_times": {"this_property": ["r²SCAN single point with band energies, 3 runs (8 atoms, 2,304 k-points, spin-polarised): from 16 s (bands at 205 k-points) to 22 s (bands at 320 k-points) on 16 vCPUs (AMD EPYC), summing to 57 s.", "BoltzTraP2, band interpolation and Boltzmann transport, 2 runs (8 atoms, 12 bands): 6 s (84 irreducible k-points) and 6 s (205 irreducible k-points) on 4 vCPUs (Intel Xeon).", "Together these used 16 vCPU-minutes."]}}